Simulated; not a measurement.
{"formula": "Nd3AgSiS7", "space_group": "P6_3", "property": "refractive index and optical absorption", "method": {"name": "r²SCAN by independent particles, moved to HSE06's gap, without excitons, local fields, phonons or spin–orbit coupling", "program": "our DFT code"}, "notes": ["The 4f electrons of Nd are held in the core, so every transition from or to them is missing, and the real crystal can absorb light below these onsets.", "The onsets share the error of HSE06's gap. In our tests on 80 compounds of Cu or Ag, HSE06 missed the measured gap by 0.35 eV on average, and was usually too narrow.", "Coordinates of k are in the reciprocal axes of the conventional cell.", "The remaining notes are on the crystal's structure and ground state.", "Nd is calculated as trivalent, with its 4f electrons held in the core, so their moment and levels are left out. Its PAW file is pslibrary's, regenerated with an added f projector that was set by agreement with VASP.", "r²SCAN puts Cu's and Ag's filled d levels too high, so such a compound's gap is typically 0.6 to 1.1 eV too narrow, and can close."], "values": {"refractive_index_at_long_wavelengths": 2.56, "electronic_permittivity": 6.55, "refractive_index_at_589_nm": 2.71, "refractive_index_at_589_nm_by_polarisation": {"across c": 2.73, "along c": 2.67}, "birefringence_at_long_wavelengths": 0.044, "birefringence_at_589_nm": 0.061, "abbe_number": 13, "onset_of_direct_absorption_at_1_per_μm_eV": 3.1, "onset_above_band_gap_eV": 0.49, "onset_of_direct_absorption_at_10_per_μm_eV": 3.71, "direct_absorption_at_589_nm_per_μm": 0, "efficiency_of_an_ideal_solar_cell_0.5_μm_thick_by_direct_absorption_percent": 3.8}, "structure": {"cell": {"a": 10.33, "c": 5.756}, "sites": [["Ag", "2a", 0, 0, 0], ["Nd", "6c", 0.1228, 0.3598, 0.4626], ["Si", "2b", "1/3", "2/3", 0.8732], ["S", "2b", "1/3", "2/3", 0.2383], ["S", "6c", 0.09, 0.2673, 0.9762], ["S", "6c", 0.1163, 0.5915, 0.7289]], "relaxed_in": "r²SCAN", "starting_structure": "a calculated one from the Materials Project"}, "ground_state": {"method": "r²SCAN", "program": "our DFT code", "energy_above_hull_meV_per_atom": 0, "magnetic_order_without_4f_moments": "none"}, "notes_on_the_results": {"notes": ["Every transition is moved up by 0.57 eV, which makes the least direct gap 2.79 eV, as in HSE06. The band gap in HSE06 is 2.61 eV, and without phonons nothing is absorbed between the two.", "The transition across r²SCAN's least direct gap, at a point near k = (0.33, 0.17, 0), is weak: its Kane energy 2|p|²/m is 0.03 eV, as a mean over polarisations (0.04 across c and 0.02 along c). The first transition at that point whose mean Kane energy is 1 eV or more lies 1.42 eV higher.", "Direct absorption that is under 1 per μm, but can still matter in a thick piece, begins at the least direct gap of 2.79 eV.", "Some polarisation reaches 1 per μm at 3.09 eV, and at 3.32 eV all of them do, a spread of 0.23 eV. By axis, it is first reached at 3.09 eV across c and 3.32 eV along c.", "Up to 10 eV, the mean ε₂, smoothed, has a peak of 11 at 5.8 eV.", "Sunlight (AM1.5G) offers 4.9 mA/cm² above the band gap of 2.61 eV, of which a film 500 nm thick on a mirror, with no reflection at its front, absorbs 1.8 by direct transitions. With only the radiative loss of a perfect absorber with that gap, a film's efficiency would be 3.8%."], "on_the_method": {"known_error": "We have no test with 4f electrons held in the core, and in our tests on 54 other crystals with direct gaps over 1.2 eV, it missed the refractive index measured below the gap by 3% on average."}}, "run_times": {"this_property": ["Our DFT code, HSE06 single point with band energies (24 atoms, 36 k-points, bands at 4 k-points): 4.5 min on 32 vCPUs (AMD EPYC).", "Our DFT code, r²SCAN single point with independent-particle optics, 2 runs (24 atoms, 45 k-points): 69 s (1 k-point for the optics, 70 empty bands) and 18 min (130 empty bands) on 4 vCPUs (AMD EPYC).", "Together these used 3.7 vCPU-hours."]}}